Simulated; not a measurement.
{"kind": "a ferroelectric domain wall in a random alloy", "material": "Al₀.₈₃₃Sc₀.₁₆₇N", "phase": "wurtzite (P6₃mc), whose non-polar parent has flat hexagonal layers. That phase is assumed, and needn't be the stable one, nor switch in practice", "condition": "on its own relaxed lattice", "wall": "180° wall on (11-20), the armchair inversion boundary", "method": "Plane-wave PAW DFT at 0 K, with no applied field and no zero-point energy, in the DFT code, whose builds are named with the runs below. The main method is r²SCAN+rVV10, on whose forces the structures were relaxed. The periodic cell has 240 sites and two walls, and is 24 Å long. It holds one random arrangement (number 1), with the guests spread evenly over the planes, and its lattice is the single domain's, relaxed in the host's shape. The wall's energy is the mean of four walls, from two cells in which the domains have changed places, so that the alloy's local preference for either domain cancels. One wall was then put at four places, 1.6 Å apart, which climbing elastic bands join, with the wall held flat, so that all the rows of atoms in one plane reverse together. A wall that moves row by row meets lower barriers. The learned potential PET-MAD proposed starts and steps. It relaxed 6 shaken copies of each single domain, 11 of each place of the wall and several starting paths for each band, and DFT tried the lowest. A copy of a single domain in which a row had reversed wasn't counted, though in a rich alloy one can be lower. The values in r²SCAN, PBEsol, LDA and HSE06 are single points on the main method's structures, stretched as each one's lattice of the pure host is, which tend to agree better than separate relaxations would. In a rich alloy the pure host's stretch leaves the other methods under stress. The DFT code's energies are on a shifted 2×2×1 k-mesh, at a cutoff of 540 eV (510 in HSE06). Its search for lower electronic states was on for each of those points, which were closed shells, without spin.", "numerical_checks": "One arrangement in a small cell is only a sample. Along one series of AlScN the wall's energy strayed from a smooth trend by up to about 20%. Barriers hold only for the cell that is named, since in AlN eight lone defects' effects on one changed by 100% of their mean size, on average, in a cell of twice the area.", "series": ["The 180° wall on (11-20), the armchair inversion boundary, in AlN alloyed with Sc, in arrangement 1, changing the share of its Al that is replaced", "The 180° wall on (11-20), the armchair inversion boundary, in AlN with about 17% of its Al replaced, in arrangement 1, changing the guests"], "lab_check": "No measured barrier or binding energy was found, nor any directly measured wall energy, so those are unchecked. The main method met five of six marks on walls' structure and gap, which were set beforehand. At GaN's (10-10) wall one domain's Ga layers lie 7.5 pm along c from the other's N layers, against a measured 8 ± 1 (7% less), and the wall expands by 4.7 pm, against 0 ± 4, which is the miss (1.7% of the planes' spacing; Labat et al., doi:10.1021/acsnano.5b03857). That plane is lower than (11-20), as is seen. The gap there is unchanged within 0.4%, where luminescence suggests a fall of 0.55% (arXiv:1607.04036). That met its mark only barely, so small changes of a gap shouldn't be trusted. In GaN with 31% Sc, the steps between facing columns are 2% larger for the metals, and 15% smaller for N, than those imaged in a film that its authors modelled at that share (arXiv:2312.08645).", "wall_energy_mJ_per_m2": {"r²SCAN+rVV10": 260, "r²SCAN": 248, "PBEsol": 248, "LDA": 261, "HSE06": 248}, "mean_barrier_of_the_three_steps_in_both_directions_mJ_per_m2": {"r²SCAN+rVV10": 249, "r²SCAN": 250, "PBEsol": 224, "LDA": 236, "HSE06": 246}, "agreement": "The methods agree on the sign of the wall's energy, and span 5% of the largest value. The methods agree on the sign of the mean barrier to one step of the wall, and span 10% of the largest value.", "frame": "The wall lies in the xy plane, with the domain A above it and B below, and a step moves it upwards, so that B grows. From the non-polar parent, A's cations are shifted against its anions towards +x, and B's towards −x, and at a 90° wall both towards +z as well. A row is a line of atoms along x.", "steps": [{"band": 1, "cations_in_the_rows_that_reverse": {"Al": 7, "Sc": 1}, "barrier_upwards_and_downwards_eV": {"r²SCAN+rVV10": [1.934, 1.812], "r²SCAN": [1.938, 1.822], "PBEsol": [1.747, 1.633], "LDA": [1.812, 1.693], "HSE06": [1.908, 1.787]}}, {"band": 2, "cations_in_the_rows_that_reverse": {"Al": 6, "Sc": 2}, "barrier_upwards_and_downwards_eV": {"r²SCAN+rVV10": [1.371, 1.396], "r²SCAN": [1.378, 1.402], "PBEsol": [1.253, 1.273], "LDA": [1.299, 1.319], "HSE06": [1.352, 1.373]}}, {"band": 3, "cations_in_the_rows_that_reverse": {"Al": 7, "Sc": 1}, "barrier_upwards_and_downwards_eV": {"r²SCAN+rVV10": [1.745, 2.022], "r²SCAN": [1.764, 2.035], "PBEsol": [1.573, 1.819], "LDA": [1.617, 1.879], "HSE06": [1.732, 2.005]}}], "in_r²SCAN+rVV10": {"lattice_Å": {"a": 3.18, "c": 5.001}, "shift_between_the_domains_as_a_share_of_the_pure_host's": 0.962, "wall's_area_in_the_cell_Å2": 110.2, "pure_host's_wall_energy_mJ_per_m2": 299, "bonds_and_charges": {"about": "An ion's neighbours are the counter-ions within 1.27 times the mean of its three shortest bonds.", "in_a_single_domain": {"Al": {"ions_by_number_of_neighbours": {"4": 100}, "shortest_mean_longest_bond_Å": [1.843, 1.901, 2.002], "least_and_most_Bader_charge": [2.49, 2.5]}, "N": {"least_and_most_Bader_charge": [-2.5, -1.97]}, "Sc": {"ions_by_number_of_neighbours": {"4": 20}, "shortest_mean_longest_bond_Å": [1.996, 2.059, 2.108], "least_and_most_Bader_charge": [1.86, 1.9]}}, "within_2.9_Å_of_the_walls": {"Al": {"ions_by_number_of_neighbours": {"4": 54}, "shortest_mean_longest_bond_Å": [1.828, 1.895, 1.999], "least_and_most_Bader_charge": [2.49, 2.5]}, "N": {"least_and_most_Bader_charge": [-2.51, -1.96]}, "Sc": {"ions_by_number_of_neighbours": {"4": 10}, "shortest_mean_longest_bond_Å": [1.976, 2.052, 2.13], "least_and_most_Bader_charge": [1.86, 1.9]}}}}, "gap_on_the_k-mesh,_which_misses_Γ,_in_a_single_domain_and_with_the_walls_eV": {"r²SCAN+rVV10": [4.36, 4.28], "HSE06": [5.27, 5.18]}, "structure_in_r²SCAN+rVV10": {"about": "The atoms within 2.9 Å of the plane where the domains were joined, in Å.", "cell": [[10.001, 0.0, 0.0], [0.0, 11.014, 0.0], [-0.02, 2.815, 23.917]], "atoms": ["Al -0.255 4.506 -2.416", "Al 2.175 6.346 -2.362", "N 0.279 6.337 -2.379", "N 2.699 4.500 -2.413", "Al -0.281 10.009 -2.390", "Al 2.189 0.827 -2.407", "N 0.290 0.821 -2.429", "N 2.714 10.036 -2.401", "Sc 4.795 4.508 -2.452", "Al 7.292 6.356 -2.362", "N 5.423 6.430 -2.242", "N 7.821 4.528 -2.455", "Sc 4.799 10.014 -2.453", "Al 7.309 0.855 -2.499", "N 5.444 0.905 -2.603", "N 7.795 10.004 -2.375", "Al -0.215 1.776 -0.868", "Al 2.188 3.567 -0.834", "N 0.270 3.592 -0.830", "N 2.702 1.751 -0.821", "Al -0.220 7.288 -0.826", "Al 2.209 9.067 -0.863", "N 0.294 9.089 -0.860", "N 2.740 7.264 -0.821", "Sc 4.824 1.726 -0.869", "Al 7.351 3.615 -0.856", "N 5.453 3.598 -0.812", "N 7.851 1.822 -0.982", "Al 4.677 7.304 -0.781", "Al 7.238 9.007 -0.829", "N 5.327 9.012 -0.753", "N 7.883 7.256 -0.837", "Al 0.407 10.008 0.788", "Al 2.846 0.764 0.827", "N -0.059 0.837 0.814", "N 2.328 9.976 0.800", "Al 0.380 4.525 0.834", "Al 2.834 6.351 0.852", "N -0.099 6.330 0.825", "N 2.343 4.514 0.825", "Al 5.399 9.913 0.871", "Sc 7.825 0.820 0.819", "N 4.795 0.640 0.852", "N 7.306 9.893 0.818", "Sc 5.387 4.606 0.913", "Al 7.978 6.334 0.812", "N 4.719 6.502 0.881", "N 7.514 4.512 0.840", "Al 0.439 7.235 2.386", "Al 2.914 9.095 2.367", "N -0.225 8.990 2.231", "N 2.333 7.266 2.435", "Al 0.445 1.789 2.400", "Al 2.849 3.601 2.424", "N -0.120 3.606 2.416", "N 2.384 1.748 2.413", "Al 5.376 7.301 2.403", "Al 7.904 9.038 2.327", "N 4.823 9.094 2.453", "N 7.262 7.282 2.266", "Sc 5.281 1.716 2.520", "Al 7.971 3.578 2.440", "N 4.701 3.648 2.561", "N 7.343 1.816 2.530"]}, "run_times": ["r²SCAN+rVV10 relaxation of the unit cell, with starts or steps proposed by the learned potential PET-MAD, and its Berry phases (4 atoms): 26 s on 8 vCPUs (AMD EPYC).", "r²SCAN+rVV10 relaxations and elastic bands of a clean wall in the DFT code, with starts or steps proposed by the learned potential PET-MAD (60 atoms): 322 s on 8 vCPUs (AMD EPYC).", "r²SCAN+rVV10 single points, with a search for lower electronic states (60 atoms): 61 s on 8 vCPUs (AMD EPYC).", "r²SCAN+rVV10 relaxations of the alloy's two single domains, in the DFT code, with starts or steps proposed by the learned potential PET-MAD (240 atoms): 360 s on 16 vCPUs (AMD EPYC).", "r²SCAN+rVV10 relaxations of the alloy with the wall at one place, in the DFT code, with starts or steps proposed by the learned potential PET-MAD, 5 runs (240 atoms): 277 to 344 s each on 16 vCPUs (AMD EPYC).", "r²SCAN+rVV10 elastic bands of one step of the wall, in the DFT code, with starts or steps proposed by the learned potential PET-MAD, 3 runs (240 atoms): 1,467 to 2,588 s each on 16 vCPUs (AMD EPYC, Intel Xeon).", "r²SCAN+rVV10 single points, with a search for lower electronic states (240 atoms): 2,143 s on 16 vCPUs (AMD EPYC).", "r²SCAN relaxation of the unit cell, with starts or steps proposed by the learned potential PET-MAD, and its Berry phases (4 atoms): 22 s on 8 vCPUs (AMD EPYC).", "r²SCAN single points, with a search for lower electronic states (240 atoms): 1,161 s on 16 vCPUs (AMD EPYC).", "PBEsol relaxation of the unit cell, with starts or steps proposed by the learned potential PET-MAD, and its Berry phases (4 atoms): 20 s on 8 vCPUs (AMD EPYC).", "PBEsol single points, with a search for lower electronic states (240 atoms): 350 s on 16 vCPUs (AMD EPYC).", "LDA relaxation of the unit cell, with starts or steps proposed by the learned potential PET-MAD, and its Berry phases (4 atoms): 17 s on 8 vCPUs (AMD EPYC).", "LDA single points, with a search for lower electronic states (240 atoms): 257 s on 16 vCPUs (AMD EPYC).", "HSE06 relaxation of the unit cell, with starts or steps proposed by the learned potential PET-MAD (4 atoms): 19 s on 8 vCPUs (AMD EPYC).", "HSE06 single points, with a search for lower electronic states (240 atoms): 156 s on one H200."]}